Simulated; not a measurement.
{"material": "amorphous B₀.₇Hf₀.₃O₁N₀.₄₃ on GaN", "family": "amorphous insulators on GaN and silicon carbide", "design": {"channel": "GaN", "host": "B", "guest": "Hf", "share": 0.3, "nitrogen": 0.3}, "what": "one periodic stack of amorphous B₀.₇Hf₀.₃O₁N₀.₄₃ and GaN(0001), with two interfaces", "formula": "Ga120Hf16B37H18N145O59", "method": "Quenched from the melt with the learned potential PET-MAD, and partly relaxed in r²SCAN with the channel's inner planes held. The barriers use this stack's line-up, HSE06 edges for the channel, and dielectric-dependent PBE0 edges for the vibrating glass. The channel is two mirrored halves, whose backs are capped with hydrogen and face each other across a gap.", "check_against_measurements": {"summary": "Barriers for holes were compared with 18 photoemission values from three groups, mostly of simple oxides on GaN. A change of insulator within one group's values was 0.63 eV off, against 1.03 eV for predicting no change, but among the metal oxides alone it was hardly better than predicting no change. Barriers for electrons failed the same check (1.6 eV off, no better than no change), and oxynitrides, the interface's own dipole and the other properties are unchecked.", "properties": {"barrier for holes": {"bar": "missed, with an error in a change of 0.63 eV, where 0.5 was allowed and predicting no change gives 1.03", "least_change_taken_as_resolved": "0.65 eV"}}, "failed": {"barrier for electrons": "an error in a change of 1.63 eV, against a bar of 0.50 and 1.60 for predicting no change"}}, "known_limit": "Against 12 measured cases on GaN and SiC, ten of this method's conduction edges were within about 0.8 eV, as often high as low. MgO's was about 3 eV too low, and that of an oxide of Al and Ti 1.5 eV too high. So a change in the barrier for electrons between insulators was no better than predicting none.", "caveats": ["By our own rule, a cell is partly crystallised if its cations' strongest Bragg peak is over half a perfect crystal's. Glassy ones have 0.15 to 0.4 of it, and some lie between.", "The hybrid's gaps of these glasses can miss those of real films by about 2 eV either way. Silica's is 9.9 eV against a measured 8.9 (Afanas'ev and Stesmans, 2000), and MgO's barriers on GaN are 2.3 eV for holes and 0.1 for electrons, against a measured 1.2 and 2.8 (Supardan and colleagues, 2019)."], "quench_ps": 13.8, "partly_crystallised": false, "strongest_bragg_peak_of_the_cations": 0.163, "barriers_ev": {"electrons": 2.202, "holes": 1.072}, "r2scan_gap_at_one_k_point_ev": 1.645, "largest_force_left_ev_angstrom": 0.472, "structure_from_learned_potential": {"lattice_angstrom": [[9.567, 5.524, 0.0], [-9.567, 5.524, 0.0], [0.0, 0.0, 46.043]], "sites_fractional": [["Ga", 0.002, 0.5049, 0.6065], ["Ga", 0.1506, 0.8292, 0.6117], ["Ga", 0.9905, 0.9907, 0.611], ["Ga", 0.1588, 0.3303, 0.607], ["Ga", 0.3416, 0.6741, 0.6113], ["Ga", 0.3298, 0.1869, 0.6125], ["Ga", 0.4773, 0.4759, 0.6119], ["Ga", 0.6571, 0.826, 0.6034], ["Ga", 0.4945, 0.0001, 0.6083], ["Ga", 0.6708, 0.3288, 0.6093], ["Ga", 0.8228, 0.6601, 0.6079], ["Ga", 0.8259, 0.16, 0.6058], ["N", 0.1719, 0.6745, 0.5965], ["N", 0.3217, 0.004, 0.5999], ["N", 0.1548, 0.1594, 0.5958], ["N", 0.3269, 0.5017, 0.5957], ["N", 0.4948, 0.8359, 0.5931], ["N", 0.5054, 0.3295, 0.5952], ["N", 0.6504, 0.6513, 0.5962], ["N", 0.8298, 0.9943, 0.5943], ["N", 0.6626, 0.1626, 0.5938], ["N", 0.8316, 0.4974, 0.5946], ["N", 0.9901, 0.8278, 0.5948], ["N", 0.9927, 0.3317, 0.5943], ["Ga", 0.169, 0.6691, 0.5535], ["Ga", 0.3308, 0.001, 0.5547], ["Ga", 0.1654, 0.1649, 0.5533], ["Ga", 0.3337, 0.5015, 0.5533], ["Ga", 0.4981, 0.8336, 0.5517], ["Ga", 0.5009, 0.3329, 0.5533], ["Ga", 0.6641, 0.6627, 0.5531], ["Ga", 0.8346, 0.9998, 0.5522], ["Ga", 0.6658, 0.1665, 0.5521], ["Ga", 0.8325, 0.499, 0.5526], ["Ga", 0.9994, 0.8331, 0.5529], ["Ga", 0.9995, 0.3334, 0.5522], ["N", 0.0, 0.5, 0.5391], ["N", 0.1667, 0.8333, 0.5391], ["N", 0.0, 0.0, 0.5391], ["N", 0.1667, 0.3333, 0.5391], ["N", 0.3333, 0.6667, 0.5391], ["N", 0.3333, 0.1667, 0.5391], ["N", 0.5, 0.5, 0.5391], ["N", 0.6667, 0.8333, 0.5391], ["N", 0.5, 0.0, 0.5391], ["N", 0.6667, 0.3333, 0.5391], ["N", 0.8333, 0.6667, 0.5391], ["N", 0.8333, 0.1667, 0.5391], ["Ga", 0.0, 0.5, 0.4966], ["Ga", 0.1667, 0.8333, 0.4966], ["Ga", 0.0, 0.0, 0.4966], ["Ga", 0.1667, 0.3333, 0.4966], ["Ga", 0.3333, 0.6667, 0.4966], ["Ga", 0.3333, 0.1667, 0.4966], ["Ga", 0.5, 0.5, 0.4966], ["Ga", 0.6667, 0.8333, 0.4966], ["Ga", 0.5, 0.0, 0.4966], ["Ga", 0.6667, 0.3333, 0.4966], ["Ga", 0.8333, 0.6667, 0.4966], ["Ga", 0.8333, 0.1667, 0.4966], ["N", 0.1667, 0.6667, 0.4827], ["N", 0.3333, 1.0, 0.4827], ["N", 0.1667, 0.1667, 0.4827], ["N", 0.3333, 0.5, 0.4827], ["N", 0.5, 0.8333, 0.4827], ["N", 0.5, 0.3333, 0.4827], ["N", 0.6667, 0.6667, 0.4827], ["N", 0.8333, 1.0, 0.4827], ["N", 0.6667, 0.1667, 0.4827], ["N", 0.8333, 0.5, 0.4827], ["N", 0.0, 0.8333, 0.4827], ["N", 1.0, 0.3333, 0.4827], ["Ga", 0.1667, 0.6667, 0.4402], ["Ga", 0.3333, 1.0, 0.4402], ["Ga", 0.1667, 0.1667, 0.4402], ["Ga", 0.3333, 0.5, 0.4402], ["Ga", 0.5, 0.8333, 0.4402], ["Ga", 0.5, 0.3333, 0.4402], ["Ga", 0.6667, 0.6667, 0.4402], ["Ga", 0.8333, 1.0, 0.4402], ["Ga", 0.6667, 0.1667, 0.4402], ["Ga", 0.8333, 0.5, 0.4402], ["Ga", 0.0, 0.8333, 0.4402], ["Ga", 1.0, 0.3333, 0.4402], ["N", 0.0, 0.5, 0.4263], ["N", 0.1667, 0.8333, 0.4263], ["N", 0.0, 0.0, 0.4263], ["N", 0.1667, 0.3333, 0.4263], ["N", 0.3333, 0.6667, 0.4263], ["N", 0.3333, 0.1667, 0.4263], ["N", 0.5, 0.5, 0.4263], ["N", 0.6667, 0.8333, 0.4263], ["N", 0.5, 0.0, 0.4263], ["N", 0.6667, 0.3333, 0.4263], ["N", 0.8333, 0.6667, 0.4263], ["N", 0.8333, 0.1667, 0.4263], ["Ga", 0.0, 0.5, 0.3837], ["Ga", 0.1667, 0.8333, 0.3837], ["Ga", 0.0, 0.0, 0.3837], ["Ga", 0.1667, 0.3333, 0.3837], ["Ga", 0.3333, 0.6667, 0.3837], ["Ga", 0.3333, 0.1667, 0.3837], ["Ga", 0.5, 0.5, 0.3837], ["Ga", 0.6667, 0.8333, 0.3837], ["Ga", 0.5, 0.0, 0.3837], ["Ga", 0.6667, 0.3333, 0.3837], ["Ga", 0.8333, 0.6667, 0.3837], ["Ga", 0.8333, 0.1667, 0.3837], ["N", 0.1667, 0.6667, 0.3698], ["N", 0.3333, 1.0, 0.3698], ["N", 0.1667, 0.1667, 0.3698], ["N", 0.3333, 0.5, 0.3698], ["N", 0.5, 0.8333, 0.3698], ["N", 0.5, 0.3333, 0.3698], ["N", 0.6667, 0.6667, 0.3698], ["N", 0.8333, 1.0, 0.3698], ["N", 0.6667, 0.1667, 0.3698], ["N", 0.8333, 0.5, 0.3698], ["N", 0.0, 0.8333, 0.3698], ["N", 1.0, 0.3333, 0.3698], ["H", 0.3333, 1.0, 0.3477], ["H", 0.1667, 0.1667, 0.3477], ["H", 0.3333, 0.5, 0.3477], ["H", 0.5, 0.8333, 0.3477], ["H", 0.6667, 0.6667, 0.3477], ["H", 0.6667, 0.1667, 0.3477], ["H", 0.8333, 0.5, 0.3477], ["H", 0.0, 0.8333, 0.3477], ["H", 1.0, 0.3333, 0.3477], ["Ga", 0.0121, 0.4998, 0.9982], ["Ga", 0.1664, 0.8278, 0.9979], ["Ga", 0.0054, 0.0036, 0.0028], ["Ga", 0.1667, 0.3297, 0.0014], ["Ga", 0.3426, 0.6642, 0.0001], ["Ga", 0.3404, 0.1678, 0.0001], ["Ga", 0.5013, 0.4945, 0.0042], ["Ga", 0.6723, 0.8376, 0.9998], ["Ga", 0.4988, 0.9969, 0.999], ["Ga", 0.6756, 0.3379, 0.0036], ["Ga", 0.8381, 0.6654, 0.9985], ["Ga", 0.8331, 0.1651, 0.0009], ["N", 0.1755, 0.6675, 0.0134], ["N", 0.3326, 0.996, 0.0124], ["N", 0.1761, 0.1692, 0.015], ["N", 0.3333, 0.4959, 0.0166], ["N", 0.5045, 0.8355, 0.0138], ["N", 0.5056, 0.33, 0.0159], ["N", 0.6706, 0.6675, 0.0126], ["N", 0.8379, 0.0018, 0.0153], ["N", 0.664, 0.1645, 0.0144], ["N", 0.8459, 0.5037, 0.0137], ["N", 0.0015, 0.8319, 0.013], ["N", 0.9999, 0.3294, 0.0138], ["Ga", 0.1681, 0.6668, 0.0558], ["Ga", 0.3332, 0.9989, 0.0557], ["Ga", 0.1687, 0.168, 0.057], ["Ga", 0.3326, 0.4997, 0.0576], ["Ga", 0.5002, 0.8336, 0.0562], ["Ga", 0.5, 0.3321, 0.0576], ["Ga", 0.668, 0.6678, 0.0561], ["Ga", 0.8338, 0.0005, 0.0571], ["Ga", 0.6658, 0.1656, 0.0567], ["Ga", 0.8362, 0.5014, 0.0563], ["Ga", 0.0005, 0.8327, 0.056], ["Ga", 0.9999, 0.3332, 0.0564], ["N", 0.0, 0.5, 0.0703], ["N", 0.1667, 0.8333, 0.0703], ["N", 0.0, 0.0, 0.0703], ["N", 0.1667, 0.3333, 0.0703], ["N", 0.3333, 0.6667, 0.0703], ["N", 0.3333, 0.1667, 0.0703], ["N", 0.5, 0.5, 0.0703], ["N", 0.6667, 0.8333, 0.0703], ["N", 0.5, 0.0, 0.0703], ["N", 0.6667, 0.3333, 0.0703], ["N", 0.8333, 0.6667, 0.0703], ["N", 0.8333, 0.1667, 0.0703], ["Ga", 0.0, 0.5, 0.1128], ["Ga", 0.1667, 0.8333, 0.1128], ["Ga", 0.0, 0.0, 0.1128], ["Ga", 0.1667, 0.3333, 0.1128], ["Ga", 0.3333, 0.6667, 0.1128], ["Ga", 0.3333, 0.1667, 0.1128], ["Ga", 0.5, 0.5, 0.1128], ["Ga", 0.6667, 0.8333, 0.1128], ["Ga", 0.5, 0.0, 0.1128], ["Ga", 0.6667, 0.3333, 0.1128], ["Ga", 0.8333, 0.6667, 0.1128], ["Ga", 0.8333, 0.1667, 0.1128], ["N", 0.1667, 0.6667, 0.1267], ["N", 0.3333, 1.0, 0.1267], ["N", 0.1667, 0.1667, 0.1267], ["N", 0.3333, 0.5, 0.1267], ["N", 0.5, 0.8333, 0.1267], ["N", 0.5, 0.3333, 0.1267], ["N", 0.6667, 0.6667, 0.1267], ["N", 0.8333, 1.0, 0.1267], ["N", 0.6667, 0.1667, 0.1267], ["N", 0.8333, 0.5, 0.1267], ["N", 0.0, 0.8333, 0.1267], ["N", 1.0, 0.3333, 0.1267], ["Ga", 0.1667, 0.6667, 0.1692], ["Ga", 0.3333, 1.0, 0.1692], ["Ga", 0.1667, 0.1667, 0.1692], ["Ga", 0.3333, 0.5, 0.1692], ["Ga", 0.5, 0.8333, 0.1692], ["Ga", 0.5, 0.3333, 0.1692], ["Ga", 0.6667, 0.6667, 0.1692], ["Ga", 0.8333, 1.0, 0.1692], ["Ga", 0.6667, 0.1667, 0.1692], ["Ga", 0.8333, 0.5, 0.1692], ["Ga", 0.0, 0.8333, 0.1692], ["Ga", 1.0, 0.3333, 0.1692], ["N", 0.0, 0.5, 0.1831], ["N", 0.1667, 0.8333, 0.1831], ["N", 0.0, 0.0, 0.1831], ["N", 0.1667, 0.3333, 0.1831], ["N", 0.3333, 0.6667, 0.1831], ["N", 0.3333, 0.1667, 0.1831], ["N", 0.5, 0.5, 0.1831], ["N", 0.6667, 0.8333, 0.1831], ["N", 0.5, 0.0, 0.1831], ["N", 0.6667, 0.3333, 0.1831], ["N", 0.8333, 0.6667, 0.1831], ["N", 0.8333, 0.1667, 0.1831], ["Ga", 0.0, 0.5, 0.2256], ["Ga", 0.1667, 0.8333, 0.2256], ["Ga", 0.0, 0.0, 0.2256], ["Ga", 0.1667, 0.3333, 0.2256], ["Ga", 0.3333, 0.6667, 0.2256], ["Ga", 0.3333, 0.1667, 0.2256], ["Ga", 0.5, 0.5, 0.2256], ["Ga", 0.6667, 0.8333, 0.2256], ["Ga", 0.5, 0.0, 0.2256], ["Ga", 0.6667, 0.3333, 0.2256], ["Ga", 0.8333, 0.6667, 0.2256], ["Ga", 0.8333, 0.1667, 0.2256], ["N", 0.1667, 0.6667, 0.2395], ["N", 0.3333, 1.0, 0.2395], ["N", 0.1667, 0.1667, 0.2395], ["N", 0.3333, 0.5, 0.2395], ["N", 0.5, 0.8333, 0.2395], ["N", 0.5, 0.3333, 0.2395], ["N", 0.6667, 0.6667, 0.2395], ["N", 0.8333, 1.0, 0.2395], ["N", 0.6667, 0.1667, 0.2395], ["N", 0.8333, 0.5, 0.2395], ["N", 0.0, 0.8333, 0.2395], ["N", 1.0, 0.3333, 0.2395], ["H", 0.3333, 1.0, 0.2617], ["H", 0.1667, 0.1667, 0.2617], ["H", 0.3333, 0.5, 0.2617], ["H", 0.5, 0.8333, 0.2617], ["H", 0.6667, 0.6667, 0.2617], ["H", 0.6667, 0.1667, 0.2617], ["H", 0.8333, 0.5, 0.2617], ["H", 0.0, 0.8333, 0.2617], ["H", 1.0, 0.3333, 0.2617], ["Hf", 0.0524, 0.7114, 0.7884], ["N", 0.2008, 0.3703, 0.9584], ["O", 0.0446, 0.0687, 0.7193], ["Hf", 0.5442, 0.1982, 0.9342], ["O", 0.6909, 0.5353, 0.7404], ["N", 0.3019, 0.2092, 0.7145], ["O", 0.0511, 0.8644, 0.8092], ["B", 0.069, 0.9179, 0.6648], ["N", 0.6003, 0.6004, 0.7981], ["Hf", 0.4837, 0.5965, 0.8341], ["O", 0.8863, 0.8653, 0.9361], ["B", 0.0207, 0.0092, 0.938], ["B", 0.6704, 0.0181, 0.9569], ["O", 0.9284, 0.4364, 0.9018], ["O", 0.6812, 0.2949, 0.8241], ["N", 0.0826, 0.7925, 0.6552], ["B", 0.5753, 0.8669, 0.7975], ["N", 0.6153, 0.9296, 0.772], ["O", 0.7391, 0.4069, 0.8697], ["B", 0.753, 0.682, 0.7961], ["N", 0.6118, 0.8605, 0.6908], ["B", 0.3579, 0.2451, 0.848], ["B", 0.2602, 0.3517, 0.6595], ["O", 0.3522, 0.9146, 0.6825], ["O", 0.8204, 0.6348, 0.6473], ["O", 0.8823, 0.3882, 0.7079], ["B", 0.9538, 0.9029, 0.8153], ["N", 0.3585, 0.3331, 0.6422], ["B", 0.7605, 0.5207, 0.7629], ["Hf", 0.9025, 0.3186, 0.755], ["O", 0.4305, 0.3901, 0.8471], ["O", 0.0846, 0.8967, 0.8743], ["Hf", 0.0114, 0.0577, 0.8709], ["N", 0.5284, 0.0054, 0.9535], ["O", 0.7461, 0.386, 0.7648], ["O", 0.0225, 0.2397, 0.8787], ["B", 0.4645, 0.029, 0.6705], ["Hf", 0.0746, 0.4316, 0.8748], ["B", 0.1351, 0.4477, 0.9457], ["B", 0.0068, 0.1701, 0.7203], ["B", 0.4209, 0.919, 0.93], ["O", 0.4058, 0.0121, 0.9119], ["O", 0.9254, 0.6069, 0.6896], ["N", 0.6471, 0.7693, 0.9142], ["Hf", 0.5535, 0.4518, 0.8859], ["B", 0.1662, 0.0898, 0.7065], ["N", 0.9185, 0.3806, 0.8422], ["B", 0.83, 0.4705, 0.697], ["B", 0.9361, 0.3035, 0.8186], ["O", 0.1344, 0.5023, 0.6911], ["B", 0.6328, 0.2863, 0.6736], ["N", 0.343, 0.7778, 0.9232], ["N", 0.821, 0.6341, 0.9568], ["O", 0.1613, 0.6852, 0.8234], ["N", 0.3902, 0.7168, 0.6524], ["O", 0.2286, 0.1693, 0.8605], ["B", 0.1983, 0.7527, 0.8514], ["Hf", 0.2284, 0.7139, 0.6739], ["B", 0.9361, 0.6715, 0.6623], ["O", 0.5266, 0.7988, 0.8209], ["N", 0.8373, 0.6276, 0.7831], ["O", 0.3635, 0.5398, 0.7916], ["O", 0.987, 0.0229, 0.8288], ["Hf", 0.1246, 0.6646, 0.9287], ["N", 0.5172, 0.2811, 0.7436], ["B", 0.3009, 0.9152, 0.7466], ["N", 0.2821, 0.4011, 0.6896], ["B", 0.7819, 0.365, 0.8444], ["N", 0.0593, 0.5028, 0.9587], ["O", 0.5295, 0.0169, 0.6469], ["O", 0.8218, 0.8902, 0.8774], ["B", 0.5004, 0.5957, 0.7781], ["O", 0.1318, 0.3281, 0.648], ["B", 0.3609, 0.3519, 0.7056], ["O", 0.3085, 0.0424, 0.7458], ["O", 0.6974, 0.2446, 0.9072], ["B", 0.3501, 0.4784, 0.9628], ["B", 0.7255, 0.4951, 0.9472], ["B", 0.7024, 0.7746, 0.8851], ["O", 0.3632, 0.1654, 0.9591], ["O", 0.1781, 0.8049, 0.7566], ["O", 0.3109, 0.8813, 0.8528], ["O", 0.7332, 0.1377, 0.7415], ["O", 0.1592, 0.995, 0.6869], ["O", 0.2694, 0.5398, 0.849], ["B", 0.6063, 0.2629, 0.7627], ["B", 0.0452, 0.7675, 0.8851], ["O", 0.7773, 0.1487, 0.9621], ["Hf", 0.2791, 0.2505, 0.9323], ["O", 0.8136, 0.8106, 0.809], ["O", 0.4258, 0.1717, 0.8457], ["O", 0.0478, 0.0609, 0.9648], ["O", 0.6739, 0.4731, 0.9197], ["B", 0.3792, 0.173, 0.7344], ["N", 0.5895, 0.148, 0.7805], ["N", 0.1067, 0.0816, 0.9146], ["O", 0.6514, 0.837, 0.6431], ["O", 0.4262, 0.2403, 0.9041], ["O", 0.0385, 0.2637, 0.7418], ["O", 0.4068, 0.8971, 0.7384], ["O", 0.5201, 0.6512, 0.7518], ["O", 0.9284, 0.1669, 0.6966], ["O", 0.6871, 0.4012, 0.6927], ["O", 0.4919, 0.4497, 0.7132], ["B", 0.8922, 0.7388, 0.935], ["O", 0.7103, 0.311, 0.6489], ["O", 0.1841, 0.5019, 0.9165], ["O", 0.4386, 0.4261, 0.9659], ["N", 0.3995, 0.6242, 0.9631], ["O", 0.8414, 0.154, 0.6467], ["O", 0.1419, 0.7999, 0.9586], ["O", 0.0455, 0.5138, 0.7767], ["O", 0.0692, 0.3228, 0.8149], ["B", 0.7313, 0.8452, 0.9374], ["Hf", 0.1874, 0.5198, 0.8071], ["B", 0.7926, 0.3653, 0.8945], ["B", 0.5726, 0.4196, 0.7301], ["B", 0.7005, 0.2212, 0.8023], ["Hf", 0.4281, 0.6542, 0.9208], ["O", 0.5184, 0.164, 0.6826], ["N", 0.8328, 0.23, 0.7971], ["B", 0.5388, 0.8006, 0.6629], ["Hf", 0.5127, 0.8017, 0.7301], ["O", 0.0285, 0.5187, 0.6465], ["Hf", 0.3051, 0.0319, 0.875], ["Hf", 0.9639, 0.343, 0.6691], ["O", 0.3401, 0.6442, 0.7104], ["O", 0.6735, 0.3698, 0.9629], ["N", 0.9715, 0.9571, 0.6531], ["O", 0.3961, 0.452, 0.9091], ["N", 0.6162, 0.6474, 0.8681], ["B", 0.6449, 0.0692, 0.7641], ["N", 0.1075, 0.6867, 0.8769], ["B", 0.2595, 0.5135, 0.6985], ["O", 0.9639, 0.7184, 0.912], ["N", 0.6937, 0.8995, 0.9605], ["Hf", 0.8136, 0.9872, 0.6695]]}, "structure_after_r2scan": {"lattice_angstrom": [[9.567, 5.524, 0.0], [-9.567, 5.524, 0.0], [0.0, 0.0, 46.043]], "sites_fractional": [["Ga", 0.9904, 0.4919, 0.6085], ["Ga", 0.1573, 0.8321, 0.6118], ["Ga", 0.995, 0.9929, 0.6114], ["Ga", 0.162, 0.3303, 0.6055], ["Ga", 0.342, 0.6778, 0.6131], ["Ga", 0.3343, 0.1884, 0.6116], ["Ga", 0.4819, 0.4762, 0.6119], ["Ga", 0.66, 0.8281, 0.605], ["Ga", 0.501, 0.0055, 0.6093], ["Ga", 0.6659, 0.3329, 0.6079], ["Ga", 0.8291, 0.6617, 0.6092], ["Ga", 0.8298, 0.1628, 0.6078], ["N", 0.1652, 0.6659, 0.5989], ["N", 0.3279, 0.0053, 0.5996], ["N", 0.158, 0.1595, 0.595], ["N", 0.3307, 0.5057, 0.5964], ["N", 0.4976, 0.8383, 0.5941], ["N", 0.5018, 0.3309, 0.5928], ["N", 0.656, 0.6543, 0.5974], ["N", 0.8319, 0.9956, 0.595], ["N", 0.6683, 0.1681, 0.5943], ["N", 0.8311, 0.4994, 0.5941], ["N", 0.9948, 0.8297, 0.5952], ["N", 0.9953, 0.3298, 0.5938], ["Ga", 0.1673, 0.6669, 0.5546], ["Ga", 0.3322, 0.0016, 0.5548], ["Ga", 0.1656, 0.1644, 0.553], ["Ga", 0.3345, 0.5024, 0.5537], ["Ga", 0.4986, 0.8339, 0.5525], ["Ga", 0.5001, 0.3332, 0.5521], ["Ga", 0.6648, 0.6627, 0.5538], ["Ga", 0.8348, 0.0003, 0.5528], ["Ga", 0.667, 0.1672, 0.5526], ["Ga", 0.8327, 0.4998, 0.5526], ["Ga", 0.9996, 0.8333, 0.5532], ["Ga", 0.9991, 0.3329, 0.5521], ["N", 0.0, 0.5, 0.5391], ["N", 0.1667, 0.8333, 0.5391], ["N", 0.0, 0.0, 0.5391], ["N", 0.1667, 0.3333, 0.5391], ["N", 0.3333, 0.6667, 0.5391], ["N", 0.3333, 0.1667, 0.5391], ["N", 0.5, 0.5, 0.5391], ["N", 0.6667, 0.8333, 0.5391], ["N", 0.5, 0.0, 0.5391], ["N", 0.6667, 0.3333, 0.5391], ["N", 0.8333, 0.6667, 0.5391], ["N", 0.8333, 0.1667, 0.5391], ["Ga", 0.0, 0.5, 0.4966], ["Ga", 0.1667, 0.8333, 0.4966], ["Ga", 0.0, 0.0, 0.4966], ["Ga", 0.1667, 0.3333, 0.4966], ["Ga", 0.3333, 0.6667, 0.4966], ["Ga", 0.3333, 0.1667, 0.4966], ["Ga", 0.5, 0.5, 0.4966], ["Ga", 0.6667, 0.8333, 0.4966], ["Ga", 0.5, 0.0, 0.4966], ["Ga", 0.6667, 0.3333, 0.4966], ["Ga", 0.8333, 0.6667, 0.4966], ["Ga", 0.8333, 0.1667, 0.4966], ["N", 0.1667, 0.6667, 0.4827], ["N", 0.3333, 1.0, 0.4827], ["N", 0.1667, 0.1667, 0.4827], ["N", 0.3333, 0.5, 0.4827], ["N", 0.5, 0.8333, 0.4827], ["N", 0.5, 0.3333, 0.4827], ["N", 0.6667, 0.6667, 0.4827], ["N", 0.8333, 1.0, 0.4827], ["N", 0.6667, 0.1667, 0.4827], ["N", 0.8333, 0.5, 0.4827], ["N", 0.0, 0.8333, 0.4827], ["N", 1.0, 0.3333, 0.4827], ["Ga", 0.1667, 0.6667, 0.4402], ["Ga", 0.3333, 1.0, 0.4402], ["Ga", 0.1667, 0.1667, 0.4402], ["Ga", 0.3333, 0.5, 0.4402], ["Ga", 0.5, 0.8333, 0.4402], ["Ga", 0.5, 0.3333, 0.4402], ["Ga", 0.6667, 0.6667, 0.4402], ["Ga", 0.8333, 1.0, 0.4402], ["Ga", 0.6667, 0.1667, 0.4402], ["Ga", 0.8333, 0.5, 0.4402], ["Ga", 0.0, 0.8333, 0.4402], ["Ga", 1.0, 0.3333, 0.4402], ["N", 0.0, 0.5, 0.4263], ["N", 0.1667, 0.8333, 0.4263], ["N", 0.0, 0.0, 0.4263], ["N", 0.1667, 0.3333, 0.4263], ["N", 0.3333, 0.6667, 0.4263], ["N", 0.3333, 0.1667, 0.4263], ["N", 0.5, 0.5, 0.4263], ["N", 0.6667, 0.8333, 0.4263], ["N", 0.5, 0.0, 0.4263], ["N", 0.6667, 0.3333, 0.4263], ["N", 0.8333, 0.6667, 0.4263], ["N", 0.8333, 0.1667, 0.4263], ["Ga", 0.0, 0.5, 0.3837], ["Ga", 0.1667, 0.8333, 0.3837], ["Ga", 0.0, 0.0, 0.3837], ["Ga", 0.1667, 0.3333, 0.3837], ["Ga", 0.3333, 0.6667, 0.3837], ["Ga", 0.3333, 0.1667, 0.3837], ["Ga", 0.5, 0.5, 0.3837], ["Ga", 0.6667, 0.8333, 0.3837], ["Ga", 0.5, 0.0, 0.3837], ["Ga", 0.6667, 0.3333, 0.3837], ["Ga", 0.8333, 0.6667, 0.3837], ["Ga", 0.8333, 0.1667, 0.3837], ["N", 0.1667, 0.6667, 0.3698], ["N", 0.3333, 1.0, 0.3698], ["N", 0.1667, 0.1667, 0.3698], ["N", 0.3333, 0.5, 0.3698], ["N", 0.5, 0.8333, 0.3698], ["N", 0.5, 0.3333, 0.3698], ["N", 0.6667, 0.6667, 0.3698], ["N", 0.8333, 1.0, 0.3698], ["N", 0.6667, 0.1667, 0.3698], ["N", 0.8333, 0.5, 0.3698], ["N", 0.0, 0.8333, 0.3698], ["N", 1.0, 0.3333, 0.3698], ["H", 0.3333, 1.0, 0.3477], ["H", 0.1667, 0.1667, 0.3477], ["H", 0.3333, 0.5, 0.3477], ["H", 0.5, 0.8333, 0.3477], ["H", 0.6667, 0.6667, 0.3477], ["H", 0.6667, 0.1667, 0.3477], ["H", 0.8333, 0.5, 0.3477], ["H", 0.0, 0.8333, 0.3477], ["H", 1.0, 0.3333, 0.3477], ["Ga", 0.0103, 0.5021, 0.998], ["Ga", 0.1658, 0.8283, 0.9972], ["Ga", 0.0119, 0.01, 0.9996], ["Ga", 0.1666, 0.334, 0.0018], ["Ga", 0.3431, 0.6669, 0.999], ["Ga", 0.3416, 0.169, 0.002], ["Ga", 0.5006, 0.496, 0.0043], ["Ga", 0.6728, 0.8386, 0.0007], ["Ga", 0.4967, 0.9975, 0.9995], ["Ga", 0.6755, 0.3422, 0.003], ["Ga", 0.8379, 0.6678, 0.9975], ["Ga", 0.8321, 0.1685, 0.0008], ["N", 0.1758, 0.6692, 0.0132], ["N", 0.3312, 0.995, 0.0132], ["N", 0.1763, 0.1728, 0.015], ["N", 0.3341, 0.4999, 0.0166], ["N", 0.5048, 0.8368, 0.014], ["N", 0.5069, 0.3338, 0.0165], ["N", 0.6704, 0.6687, 0.0128], ["N", 0.8424, 0.0056, 0.0139], ["N", 0.6629, 0.1673, 0.0143], ["N", 0.8454, 0.5068, 0.0138], ["N", 0.0021, 0.8365, 0.012], ["N", 0.9988, 0.3314, 0.0141], ["Ga", 0.1683, 0.6672, 0.0555], ["Ga", 0.3326, 0.9981, 0.056], ["Ga", 0.1678, 0.1678, 0.0569], ["Ga", 0.3326, 0.5004, 0.0576], ["Ga", 0.4996, 0.8332, 0.0563], ["Ga", 0.5005, 0.3328, 0.0579], ["Ga", 0.6681, 0.6677, 0.0561], ["Ga", 0.8353, 0.0013, 0.0563], ["Ga", 0.6654, 0.1662, 0.0566], ["Ga", 0.8362, 0.5019, 0.0562], ["Ga", 0.0005, 0.8337, 0.0552], ["Ga", 0.9997, 0.3336, 0.0564], ["N", 0.0, 0.5, 0.0703], ["N", 0.1667, 0.8333, 0.0703], ["N", 0.0, 0.0, 0.0703], ["N", 0.1667, 0.3333, 0.0703], ["N", 0.3333, 0.6667, 0.0703], ["N", 0.3333, 0.1667, 0.0703], ["N", 0.5, 0.5, 0.0703], ["N", 0.6667, 0.8333, 0.0703], ["N", 0.5, 0.0, 0.0703], ["N", 0.6667, 0.3333, 0.0703], ["N", 0.8333, 0.6667, 0.0703], ["N", 0.8333, 0.1667, 0.0703], ["Ga", 0.0, 0.5, 0.1128], ["Ga", 0.1667, 0.8333, 0.1128], ["Ga", 0.0, 0.0, 0.1128], ["Ga", 0.1667, 0.3333, 0.1128], ["Ga", 0.3333, 0.6667, 0.1128], ["Ga", 0.3333, 0.1667, 0.1128], ["Ga", 0.5, 0.5, 0.1128], ["Ga", 0.6667, 0.8333, 0.1128], ["Ga", 0.5, 0.0, 0.1128], ["Ga", 0.6667, 0.3333, 0.1128], ["Ga", 0.8333, 0.6667, 0.1128], ["Ga", 0.8333, 0.1667, 0.1128], ["N", 0.1667, 0.6667, 0.1267], ["N", 0.3333, 1.0, 0.1267], ["N", 0.1667, 0.1667, 0.1267], ["N", 0.3333, 0.5, 0.1267], ["N", 0.5, 0.8333, 0.1267], ["N", 0.5, 0.3333, 0.1267], ["N", 0.6667, 0.6667, 0.1267], ["N", 0.8333, 1.0, 0.1267], ["N", 0.6667, 0.1667, 0.1267], ["N", 0.8333, 0.5, 0.1267], ["N", 0.0, 0.8333, 0.1267], ["N", 1.0, 0.3333, 0.1267], ["Ga", 0.1667, 0.6667, 0.1692], ["Ga", 0.3333, 1.0, 0.1692], ["Ga", 0.1667, 0.1667, 0.1692], ["Ga", 0.3333, 0.5, 0.1692], ["Ga", 0.5, 0.8333, 0.1692], ["Ga", 0.5, 0.3333, 0.1692], ["Ga", 0.6667, 0.6667, 0.1692], ["Ga", 0.8333, 1.0, 0.1692], ["Ga", 0.6667, 0.1667, 0.1692], ["Ga", 0.8333, 0.5, 0.1692], ["Ga", 0.0, 0.8333, 0.1692], ["Ga", 1.0, 0.3333, 0.1692], ["N", 0.0, 0.5, 0.1831], ["N", 0.1667, 0.8333, 0.1831], ["N", 0.0, 0.0, 0.1831], ["N", 0.1667, 0.3333, 0.1831], ["N", 0.3333, 0.6667, 0.1831], ["N", 0.3333, 0.1667, 0.1831], ["N", 0.5, 0.5, 0.1831], ["N", 0.6667, 0.8333, 0.1831], ["N", 0.5, 0.0, 0.1831], ["N", 0.6667, 0.3333, 0.1831], ["N", 0.8333, 0.6667, 0.1831], ["N", 0.8333, 0.1667, 0.1831], ["Ga", 0.0, 0.5, 0.2256], ["Ga", 0.1667, 0.8333, 0.2256], ["Ga", 0.0, 0.0, 0.2256], ["Ga", 0.1667, 0.3333, 0.2256], ["Ga", 0.3333, 0.6667, 0.2256], ["Ga", 0.3333, 0.1667, 0.2256], ["Ga", 0.5, 0.5, 0.2256], ["Ga", 0.6667, 0.8333, 0.2256], ["Ga", 0.5, 0.0, 0.2256], ["Ga", 0.6667, 0.3333, 0.2256], ["Ga", 0.8333, 0.6667, 0.2256], ["Ga", 0.8333, 0.1667, 0.2256], ["N", 0.1667, 0.6667, 0.2395], ["N", 0.3333, 1.0, 0.2395], ["N", 0.1667, 0.1667, 0.2395], ["N", 0.3333, 0.5, 0.2395], ["N", 0.5, 0.8333, 0.2395], ["N", 0.5, 0.3333, 0.2395], ["N", 0.6667, 0.6667, 0.2395], ["N", 0.8333, 1.0, 0.2395], ["N", 0.6667, 0.1667, 0.2395], ["N", 0.8333, 0.5, 0.2395], ["N", 0.0, 0.8333, 0.2395], ["N", 1.0, 0.3333, 0.2395], ["H", 0.3333, 1.0, 0.2617], ["H", 0.1667, 0.1667, 0.2617], ["H", 0.3333, 0.5, 0.2617], ["H", 0.5, 0.8333, 0.2617], ["H", 0.6667, 0.6667, 0.2617], ["H", 0.6667, 0.1667, 0.2617], ["H", 0.8333, 0.5, 0.2617], ["H", 0.0, 0.8333, 0.2617], ["H", 1.0, 0.3333, 0.2617], ["Hf", 0.0456, 0.7297, 0.7898], ["N", 0.1955, 0.3741, 0.9596], ["O", 0.0533, 0.07, 0.7242], ["Hf", 0.5425, 0.1931, 0.9366], ["O", 0.691, 0.5542, 0.7401], ["N", 0.3063, 0.2155, 0.7142], ["O", 0.031, 0.8745, 0.8106], ["B", 0.0835, 0.9282, 0.6659], ["N", 0.5869, 0.5961, 0.7984], ["Hf", 0.478, 0.605, 0.8351], ["O", 0.9299, 0.8751, 0.9386], ["B", 0.0502, 0.0047, 0.9361], ["B", 0.6643, 0.0216, 0.9576], ["O", 0.9261, 0.4365, 0.902], ["O", 0.6791, 0.3115, 0.8243], ["N", 0.1129, 0.8123, 0.6549], ["B", 0.5565, 0.8786, 0.7967], ["N", 0.5941, 0.94, 0.7707], ["O", 0.7346, 0.4132, 0.8712], ["B", 0.7391, 0.6826, 0.7967], ["N", 0.6102, 0.8645, 0.6927], ["B", 0.3427, 0.2581, 0.849], ["B", 0.2622, 0.3442, 0.6577], ["O", 0.3917, 0.9591, 0.6847], ["O", 0.8537, 0.6491, 0.6485], ["O", 0.9315, 0.4145, 0.7108], ["B", 0.9297, 0.9074, 0.8161], ["N", 0.363, 0.3319, 0.6411], ["B", 0.7615, 0.5362, 0.7622], ["Hf", 0.9124, 0.3342, 0.7558], ["O", 0.3949, 0.398, 0.8451], ["O", 0.0621, 0.8888, 0.8737], ["Hf", 0.9986, 0.0487, 0.8705], ["N", 0.5199, 0.9974, 0.9544], ["O", 0.7551, 0.4052, 0.7625], ["O", 0.0199, 0.2339, 0.8806], ["B", 0.5089, 0.0668, 0.6723], ["Hf", 0.0694, 0.4258, 0.8746], ["B", 0.1255, 0.4455, 0.9464], ["B", 0.0093, 0.167, 0.7243], ["B", 0.4095, 0.9116, 0.9304], ["O", 0.3946, 0.009, 0.9142], ["O", 0.9798, 0.6303, 0.6894], ["N", 0.6245, 0.7584, 0.9135], ["Hf", 0.5391, 0.428, 0.8842], ["B", 0.1692, 0.0912, 0.7093], ["N", 0.9101, 0.3855, 0.8444], ["B", 0.8804, 0.4922, 0.6969], ["B", 0.9333, 0.3163, 0.8203], ["O", 0.1648, 0.5311, 0.6748], ["B", 0.652, 0.3207, 0.6735], ["N", 0.3362, 0.7724, 0.9217], ["N", 0.8182, 0.6355, 0.9565], ["O", 0.1681, 0.7135, 0.8235], ["N", 0.4015, 0.7476, 0.6534], ["O", 0.21, 0.1532, 0.8538], ["B", 0.1992, 0.7741, 0.8522], ["Hf", 0.2622, 0.7611, 0.6808], ["B", 0.9712, 0.6901, 0.6627], ["O", 0.5137, 0.8072, 0.8198], ["N", 0.83, 0.6365, 0.7841], ["O", 0.3541, 0.5505, 0.7922], ["O", 0.9546, 0.027, 0.8292], ["Hf", 0.1165, 0.6615, 0.9274], ["N", 0.5225, 0.3024, 0.7434], ["B", 0.2819, 0.9148, 0.7457], ["N", 0.2771, 0.3999, 0.6876], ["B", 0.7761, 0.3735, 0.8456], ["N", 0.0491, 0.5006, 0.9587], ["O", 0.5573, 0.0509, 0.6467], ["O", 0.8096, 0.8826, 0.8791], ["B", 0.4884, 0.5971, 0.779], ["O", 0.131, 0.3087, 0.6461], ["B", 0.3608, 0.3567, 0.7044], ["O", 0.3443, 0.0561, 0.7442], ["O", 0.6927, 0.2492, 0.9082], ["B", 0.3454, 0.4816, 0.9631], ["B", 0.7173, 0.4996, 0.9462], ["B", 0.6908, 0.7639, 0.8854], ["O", 0.3702, 0.1663, 0.9624], ["O", 0.1499, 0.8388, 0.7568], ["O", 0.3011, 0.9087, 0.8554], ["O", 0.742, 0.1543, 0.7429], ["O", 0.1579, 0.9895, 0.6909], ["O", 0.2673, 0.56, 0.8512], ["B", 0.6149, 0.285, 0.7617], ["B", 0.035, 0.7633, 0.8847], ["O", 0.7695, 0.1525, 0.9624], ["Hf", 0.2788, 0.2496, 0.9365], ["O", 0.7914, 0.8107, 0.8098], ["O", 0.4426, 0.2266, 0.8583], ["O", 0.083, 0.0796, 0.9618], ["O", 0.6625, 0.4823, 0.9192], ["B", 0.3904, 0.186, 0.7338], ["N", 0.5956, 0.1712, 0.7799], ["N", 0.139, 0.0768, 0.912], ["O", 0.659, 0.8389, 0.645], ["O", 0.4253, 0.2409, 0.91], ["O", 0.0415, 0.2668, 0.7443], ["O", 0.3476, 0.8449, 0.7368], ["O", 0.5117, 0.6548, 0.7526], ["O", 0.9286, 0.1555, 0.7001], ["O", 0.7434, 0.4341, 0.691], ["O", 0.4947, 0.458, 0.7102], ["B", 0.9007, 0.7414, 0.9355], ["O", 0.6322, 0.3401, 0.646], ["O", 0.1723, 0.4964, 0.9168], ["O", 0.4325, 0.4271, 0.9667], ["N", 0.396, 0.6268, 0.9616], ["O", 0.8488, 0.1463, 0.6484], ["O", 0.1424, 0.7988, 0.9579], ["O", 0.0484, 0.5341, 0.7782], ["O", 0.0707, 0.3436, 0.8185], ["B", 0.6706, 0.8306, 0.9376], ["Hf", 0.1865, 0.5408, 0.809], ["B", 0.7895, 0.3689, 0.8955], ["B", 0.5729, 0.4386, 0.7302], ["B", 0.7031, 0.2408, 0.8022], ["Hf", 0.4037, 0.635, 0.9176], ["O", 0.5801, 0.1926, 0.6873], ["N", 0.8348, 0.2479, 0.798], ["B", 0.546, 0.8138, 0.6641], ["Hf", 0.5026, 0.8013, 0.7309], ["O", 0.9279, 0.4228, 0.6456], ["Hf", 0.2862, 0.0461, 0.8811], ["Hf", 0.9903, 0.3347, 0.6721], ["O", 0.3327, 0.6388, 0.709], ["O", 0.6684, 0.3747, 0.9625], ["N", 0.9858, 0.9648, 0.6539], ["O", 0.3777, 0.4355, 0.9084], ["N", 0.6079, 0.6366, 0.8687], ["B", 0.6445, 0.0868, 0.764], ["N", 0.1077, 0.6934, 0.8764], ["B", 0.2667, 0.5241, 0.6912], ["O", 0.9539, 0.7046, 0.9112], ["N", 0.6905, 0.9043, 0.9613], ["Hf", 0.8196, 0.984, 0.6714]]}, "definitions": "The barrier for holes is the channel's valence edge less the insulator's, and that for electrons is the insulator's conduction edge less the channel's. By our own rule, the glass's valence edge passes over one filled level for every 20 anions, which in oxides usually puts it 0.2 to 0.7 eV under the highest, and with nitrogen can put it further. Its conduction edge passes over up to as many empty levels that are spread over fewer than ten atoms.", "run_times": ["r²SCAN and HSE06 on the channel's crystal (4 atoms): 11 s on 16 vCPUs (Intel Xeon).", "melt, quench and vibrations of the glass with PET-MAD, 6 runs (122 atoms): 2,668 to 2,915 s each on 4 vCPUs (AMD EPYC).", "r²SCAN relaxation of the glass in the DFT code, 6 runs (122 atoms): 206 to 900 s each on 16 vCPUs (AMD EPYC).", "levels of the glass in the DFT code, once with HSE06 and twice with dielectric-dependent PBE0, 6 runs (122 atoms): 377 to 585 s each on 16 vCPUs (AMD EPYC, Intel Xeon).", "melt and quench of the insulator on the channel with PET-MAD, 10 runs (305 atoms): 1,310 to 2,922 s each on 16 vCPUs (AMD EPYC).", "r²SCAN relaxation of the stack in the DFT code, 10 runs (395 atoms): 509 to 1,805 s each on 16 vCPUs (Intel Xeon)."]}